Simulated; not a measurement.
{"formula": "SiC", "crystal": "3C-SiC", "space_group": "F-43m", "property": "how much a point defect lowers the lattice thermal conductivity", "of": {"defect": "B on C's site", "site": "4c (0.25, 0.25, 0.25)", "charge": -1, "unpaired_electrons": 0, "guest's_distance_from_that_site_in_r²SCAN_Å": 0.0, "masses_amu": {"B": 10.8, "C": 12.0}, "1e20_per_cm3_as_percent_of_the_atoms": 0.1}, "series": ["Defects on C's site in 3C-SiC, at a charge of −1, as scatterers of heat", "B on C's site in 3C-SiC, at each charge, as a scatterer of heat", "B on C's site in different crystals, at a charge of −1, as a scatterer of heat"], "method": {"programs": "VASP 6.6.1 for the forces, phono3py 4.13 for three-phonon scattering and the Boltzmann equation, FourPhonon 1.3 for four-phonon scattering, and our own scripts for the sum over the three lowest branches, isotope scattering (by Tamura's formula), relaxations, force constants and T-matrix", "steps": ["The defect's spin and starting structure were taken from a separate search of ours in VASP, among several structures. By that search's energies in r²SCAN, set against HSE06's band edges, this is its stable charge for Fermi levels from 0.79 to 2.23 eV above the valence-band top, in a gap of 2.23 eV.", "It was relaxed in r²SCAN in supercells of 64 and 216 sites, and from r²SCAN's structure in HSE06 and in PBEsol in 64, each at that method's own lattice constants, in a uniform background charge. Since one k-point can distort a defect in the small supercell, r²SCAN relaxed it there with 4 symmetric ones, and the force that one alone then leaves was taken out of the other two methods' relaxations. Its distances and stretching constants are given for the large supercell in r²SCAN, and for the small one in the other two.", "In each of those, force constants were calculated for the guest and its first neighbours, and for any far-moved or spin-bearing atoms and their neighbours, by moves of ±0.02 Å, with symmetry used for equivalent atoms. In r²SCAN's small supercell that was done for the nearest 17 atoms, out to about the second neighbours, and every method takes the outer ones' part from there. HSE06 and PBEsol take the change from the small supercell to the large one from r²SCAN. Further out, to about 8 Å, the change in the force constants comes from the defect's strain and the pure crystal's third-order constants.", "Each phonon's rate of scattering is the T-matrix's, which holds to all orders for one defect in an endless crystal (after Mingo and others, 2010). It's averaged over the defect's orientations, multiplied by the concentration, and added to the phonon's other rates. A rate that is given for a frequency is a weighted mean over the phonons within about 12% of it, each scaled to it as the fourth power (or within about 20% and as the square, for the pure crystal's). So near a sharp resonance it can be far from the rate at that very frequency. Mass and bonds interfere, so their separate parts don't add up to the whole. A resonance here is a frequency at which one scattering channel's phase shift rises through an odd multiple of π/2, where that channel scatters as strongly as it can. It may be sharp or very broad, and is counted only if the shift goes on by at least 0.1π before it falls back. The shifts are found with the crystal's spectrum smoothed over about 0.2% of its highest frequency, so a resonance that needs a sharper feature of that spectrum, such as a flat band's edge, isn't counted. In 200 tests on coarser grids of frequencies and wavevectors, 96% gave the same result within 3%. In the others the lowest resonance moved by up to 60%, or was found on only one grid.", "The pure crystal was relaxed in each method, at 0 K and with no thermal expansion. HSE06's was relaxed in r²SCAN with the hybrid's change in the forces and stress added, as found in a supercell of 64 atoms.", "Its harmonic force constants come from moving each atom by ±0.02 Å, in r²SCAN in a supercell of 216 atoms. HSE06's and PBEsol's are those, plus the method's own difference from r²SCAN in 64 atoms. Each supercell has one k-point, away from Γ, and a cutoff of 420 eV. The dipoles' long-range part has VASP's Born charges in PBEsol, and the electronic permittivity in r²SCAN from our DFT code. It's multiplied by 1.02 in HSE06 and 0.92 in PBEsol, as fitted to their distant force constants.", "Its third- and fourth-order constants were fitted to the forces in small, randomly shaken supercells, in r²SCAN and in PBEsol. HSE06 has no fit of its own. It takes r²SCAN's, with the third order multiplied by 1.02, the ratio of the two methods' cubic forces in one shaken supercell.", "The conductivity is the lattice's alone, with three-phonon, four-phonon and natural isotope scattering, and is a mean over directions unless one is named. Relaxation times were summed over a mesh of 29,791 wavevectors, except in the three lowest branches, which our own script summed over 6,000 distinct ones that crowd towards Γ. There the three- and four-phonon rates are interpolated, with the three-phonon ones near Γ calculated on meshes two and four times as fine. For longer waves than were calculated, both are taken to fall as the square of the frequency. What the full solution of the Boltzmann equation adds to the relaxation times' result was taken from a mesh of 9,261 wavevectors, and the tunnelling between branches was added."], "known_error": "This method missed our pass mark against measurements at 300 K. For 11 impurities that give few free carriers, r²SCAN's added thermal resistivity is typically off by a factor of 1.6, either way, where the mark was 1.5. The worst three are off by 2.5 to 3, and the conductivity itself typically by 22%. Of 21 pairs of their samples that differ clearly, 15 are in the right order. A twelfth impurity gave no result. It's much worse for dopants that give free carriers. For five in Si, 3C-SiC and GaN, the measured added resistivity is typically four times r²SCAN's, and can be far more, probably because the carriers' own scattering is left out. So these values aren't those of a crystal with that many free carriers. The change in the force constants is cut off beyond the nearest atoms, in every method alike. Against r²SCAN's own forces for a frozen sound wave, on ten dopants, that put the bonds' part of the scattering off by about 10% in the middle of the acoustic band, and by a typical factor of 1.5 (2.7 at worst) at the lowest frequencies tested, either way. Against published calculations of 12 defects, r²SCAN's added resistivity is within 40% for nine. For three shallow dopants it's about two to four times smaller than theirs, which we haven't explained."}, "results": {"r²SCAN": {"mean_conductivity_at_300_K_without_free_carriers_W_per_m_K": {"pure": 477, "1e17 per cm³": 477, "1e18 per cm³": 476, "1e19 per cm³": 471, "1e20 per cm³": 430, "1e21 per cm³": 289}, "defects_per_cm3_that_lower_it_by": {"a tenth": 1e+20, "half": "over 1e21"}, "with_1e20_defects_per_cm3": {"fall_at_300_K_percent": 9.9, "added_thermal_resistivity_at_300_K_m_K_per_kW": 0.23, "conductivity_at_300_K_with_part_of_the_scattering_W_per_m_K": {"the change of mass alone": 476, "the change of the bonds alone": 426}, "other_conductivities_W_per_m_K": {"at 200 K": {"pure": 921, "with_defects": 791}, "at 400 K": {"pure": 317, "with_defects": 293}, "at 600 K": {"pure": 190, "with_defects": 181}, "with boundaries that limit free paths to 20 nm, at 300 K": {"pure": 37.9, "with_defects": 36.5}, "with boundaries that limit free paths to 100 nm, at 300 K": {"pure": 115, "with_defects": 106}, "with boundaries that limit free paths to 1000 nm, at 300 K": {"pure": 282, "with_defects": 249}}, "below_which_half_of_the_heat_is_carried_by_relaxation_times_at_300_K": {"frequency_THz": {"pure": 5.7}, "free_path_nm": {"pure": 470}}, "mean_scattering_rates_of_phonons_at_300_K_per_ns": {"2 THz": {"by_the_defects": 0.012, "by_their_mass_alone": 0.00012, "by_their_bonds_alone": 0.012, "in_the_pure_crystal": 1.9}, "3 THz": {"by_the_defects": 0.059, "by_their_mass_alone": 0.00061, "by_their_bonds_alone": 0.061, "in_the_pure_crystal": 9.2}, "4 THz": {"by_the_defects": 0.2, "by_their_mass_alone": 0.002, "by_their_bonds_alone": 0.21, "in_the_pure_crystal": 8.1}, "6 THz": {"by_the_defects": 1.3, "by_their_mass_alone": 0.011, "by_their_bonds_alone": 1.4, "in_the_pure_crystal": 25}, "8 THz": {"by_the_defects": 7.5, "by_their_mass_alone": 0.049, "by_their_bonds_alone": 8.7, "in_the_pure_crystal": 28}, "12 THz": {"by_the_defects": 18, "by_their_mass_alone": 0.079, "by_their_bonds_alone": 20, "in_the_pure_crystal": 100}}}, "lowest_resonance": "none up to 13 THz, below which over 90% of the pure crystal's heat is carried", "the_guest's_neighbours": [{"to": "4 Si", "distance_Å": 1.91, "stretching_constant_eV_per_Å2": 13.5}], "C's_neighbours_in_the_pure_crystal": [{"to": "4 Si", "distance_Å": 1.89, "stretching_constant_eV_per_Å2": 10.0}], "principal_stiffnesses_against_moving_that_atom_alone_eV_per_Å2": {"B": [27.0, 27.0, 27.0], "C in the pure crystal": [25.4, 25.4, 25.4]}}, "HSE06": {"mean_conductivity_at_300_K_without_free_carriers_W_per_m_K": {"pure": 517, "1e17 per cm³": 517, "1e18 per cm³": 516, "1e19 per cm³": 510, "1e20 per cm³": 459, "1e21 per cm³": 298}, "defects_per_cm3_that_lower_it_by": {"a tenth": 8.6e+19, "half": "over 1e21"}, "with_1e20_defects_per_cm3": {"fall_at_300_K_percent": 11, "added_thermal_resistivity_at_300_K_m_K_per_kW": 0.25, "conductivity_at_300_K_with_part_of_the_scattering_W_per_m_K": {"the change of mass alone": 516, "the change of the bonds alone": 454}, "other_conductivities_W_per_m_K": {"at 200 K": {"pure": 986, "with_defects": 829}, "at 400 K": {"pure": 344, "with_defects": 315}, "at 600 K": {"pure": 207, "with_defects": 195}, "with boundaries that limit free paths to 20 nm, at 300 K": {"pure": 39.1, "with_defects": 37.6}, "with boundaries that limit free paths to 100 nm, at 300 K": {"pure": 121, "with_defects": 110}, "with boundaries that limit free paths to 1000 nm, at 300 K": {"pure": 305, "with_defects": 264}}, "below_which_half_of_the_heat_is_carried_by_relaxation_times_at_300_K": {"frequency_THz": {"pure": 5.8}, "free_path_nm": {"pure": 510}}, "mean_scattering_rates_of_phonons_at_300_K_per_ns": {"2 THz": {"by_the_defects": 0.013, "by_their_mass_alone": 0.00012, "by_their_bonds_alone": 0.013, "in_the_pure_crystal": 1.9}, "3 THz": {"by_the_defects": 0.066, "by_their_mass_alone": 0.00062, "by_their_bonds_alone": 0.068, "in_the_pure_crystal": 8.5}, "4 THz": {"by_the_defects": 0.22, "by_their_mass_alone": 0.002, "by_their_bonds_alone": 0.23, "in_the_pure_crystal": 7.4}, "6 THz": {"by_the_defects": 1.4, "by_their_mass_alone": 0.012, "by_their_bonds_alone": 1.6, "in_the_pure_crystal": 22}, "8 THz": {"by_the_defects": 8.6, "by_their_mass_alone": 0.051, "by_their_bonds_alone": 10, "in_the_pure_crystal": 28}, "12 THz": {"by_the_defects": 19, "by_their_mass_alone": 0.083, "by_their_bonds_alone": 20, "in_the_pure_crystal": 91}}}, "lowest_resonance": "none up to 13 THz, below which over 90% of the pure crystal's heat is carried", "the_guest's_neighbours": [{"to": "4 Si", "distance_Å": 1.9, "stretching_constant_eV_per_Å2": 13.9}], "C's_neighbours_in_the_pure_crystal": [{"to": "4 Si", "distance_Å": 1.88, "stretching_constant_eV_per_Å2": 10.5}], "principal_stiffnesses_against_moving_that_atom_alone_eV_per_Å2": {"B": [27.3, 27.3, 27.3], "C in the pure crystal": [26.1, 26.1, 26.1]}}, "PBEsol": {"mean_conductivity_at_300_K_without_free_carriers_W_per_m_K": {"pure": 463, "1e17 per cm³": 463, "1e18 per cm³": 462, "1e19 per cm³": 455, "1e20 per cm³": 407, "1e21 per cm³": 259}, "defects_per_cm3_that_lower_it_by": {"a tenth": 7.9e+19, "half": "over 1e21"}, "with_1e20_defects_per_cm3": {"fall_at_300_K_percent": 12, "added_thermal_resistivity_at_300_K_m_K_per_kW": 0.3, "conductivity_at_300_K_with_part_of_the_scattering_W_per_m_K": {"the change of mass alone": 462, "the change of the bonds alone": 403}, "other_conductivities_W_per_m_K": {"at 200 K": {"pure": 892, "with_defects": 740}, "at 400 K": {"pure": 306, "with_defects": 278}, "at 600 K": {"pure": 182, "with_defects": 171}, "with boundaries that limit free paths to 20 nm, at 300 K": {"pure": 37.5, "with_defects": 35.8}, "with boundaries that limit free paths to 100 nm, at 300 K": {"pure": 113, "with_defects": 102}, "with boundaries that limit free paths to 1000 nm, at 300 K": {"pure": 279, "with_defects": 240}}, "below_which_half_of_the_heat_is_carried_by_relaxation_times_at_300_K": {"frequency_THz": {"pure": 5.5}, "free_path_nm": {"pure": 510}}, "mean_scattering_rates_of_phonons_at_300_K_per_ns": {"2 THz": {"by_the_defects": 0.018, "by_their_mass_alone": 0.00014, "by_their_bonds_alone": 0.018, "in_the_pure_crystal": 2.6}, "3 THz": {"by_the_defects": 0.089, "by_their_mass_alone": 0.00071, "by_their_bonds_alone": 0.091, "in_the_pure_crystal": 8.7}, "4 THz": {"by_the_defects": 0.3, "by_their_mass_alone": 0.0024, "by_their_bonds_alone": 0.32, "in_the_pure_crystal": 7.2}, "6 THz": {"by_the_defects": 2.1, "by_their_mass_alone": 0.014, "by_their_bonds_alone": 2.3, "in_the_pure_crystal": 25}, "8 THz": {"by_the_defects": 13, "by_their_mass_alone": 0.065, "by_their_bonds_alone": 15, "in_the_pure_crystal": 32}, "12 THz": {"by_the_defects": 17, "by_their_mass_alone": 0.065, "by_their_bonds_alone": 18, "in_the_pure_crystal": 100}}}, "lowest_resonance": "none up to 13 THz, below which over 90% of the pure crystal's heat is carried", "the_guest's_neighbours": [{"to": "4 Si", "distance_Å": 1.91, "stretching_constant_eV_per_Å2": 13.4}], "C's_neighbours_in_the_pure_crystal": [{"to": "4 Si", "distance_Å": 1.89, "stretching_constant_eV_per_Å2": 10.1}], "principal_stiffnesses_against_moving_that_atom_alone_eV_per_Å2": {"B": [25.6, 25.6, 25.6], "C in the pure crystal": [24.3, 24.3, 24.3]}}}, "agreement": "At 300 K, 1e20 of these defects per cm³ lower the mean conductivity by 9.9% in r²SCAN, 11% in HSE06 and 12% in PBEsol. So the methods roughly agree on the added resistivity, whose largest value is 1.28 times the smallest. Beside that of the C that it replaces, the guest's mean stiffness is 6% higher in r²SCAN, 5% higher in HSE06 and 5% higher in PBEsol. In every method the change of the bonds alone scatters more than that of mass. None of them has a resonance in the range that was searched.", "structure": {"host": {"cell_in_Å": {"r²SCAN": {"a": 4.354}, "HSE06": {"a": 4.344}, "PBEsol": {"a": 4.358}}, "sites_in_r²SCAN": [["Si", "4a", 0.0, 0.0, 0.0], ["C", "4c", 0.25, 0.25, 0.25]], "starting_structure": "a measured one from the Crystallography Open Database"}, "the_guest's_place_in_r²SCAN_as_fractions_of_the_cell": [0.25, 0.25, 0.25], "nearby_atoms_in_r²SCAN_in_Å_from_the_guest_with_x_along_a_and_y_in_the_plane_of_a_and_b": [["B", 0.0, 0.0, 0.0], ["Si", -1.1, -1.1, -1.1], ["Si", 1.1, 1.1, -1.1], ["Si", 1.1, -1.1, 1.1], ["Si", -1.1, 1.1, 1.1], ["C", 2.2, 2.2, 0.0], ["C", -2.2, -2.2, 0.0], ["C", -2.2, 0.0, -2.2], ["C", 0.0, 2.2, -2.2], ["C", 2.2, 0.0, 2.2], ["C", 0.0, -2.2, 2.2], ["C", 2.2, -2.2, 0.0], ["C", 0.0, -2.2, -2.2], ["C", 2.2, 0.0, -2.2], ["C", -2.2, 2.2, 0.0], ["C", -2.2, 0.0, 2.2], ["C", 0.0, 2.2, 2.2]]}, "notes": {"on all the methods": ["These values are for this defect alone, spread at random, with no clusters or precipitates. The higher concentrations may be far more than the crystal can dissolve.", "A charged defect comes with free carriers or with other defects that balance its charge, and their own scattering is left out, as is any heat that carriers conduct. For a shallow dopant, the free carriers can scatter more than the dopant does.", "The charge's pull on the ions is included only within the supercell. In 16 tests in r²SCAN, carrying it on to 11 Å by Coulomb's law typically raised the added resistivity by about 10% (from −4 to +21%), so it's probably a little low here, unless other charges screen that pull. The rates at the lowest frequencies typically rose by half, and at most nearly threefold, while some others fell. In 56 more tests it moved the lowest resonance by over 10% in about a tenth, and at most by a factor of two.", "Spin–orbit coupling is left out.", "In r²SCAN, the added resistivity at 1e20 per cm³ changes by 3% without the finest mesh of wavevectors, by relaxation times, and by 19% if the second neighbours' own force constants come from the strain alone. So the change in the bonds reaches far, and some of it probably lies beyond the atoms that were moved.", "The pure crystal's own force constants and scattering rates were calculated once beforehand, in 93 core-hours, which the runs below leave out.", "VASP prints its BRMIX warning once in a charged cell's first, rough run, since that starts from neutral atoms' density. That one is harmless."]}, "run_times": ["r²SCAN relaxation in VASP, 2 runs (64 to 216 atoms): 158 to 671 s each on 32 vCPUs (AMD EPYC, Intel Xeon).", "r²SCAN relaxation in VASP (64 atoms): 44 s on 16 vCPUs (AMD EPYC).", "r²SCAN force constants in VASP (64 atoms): 494 s on 16 vCPUs (AMD EPYC).", "the change in the force constants, and the supercell's stability, 4 runs: 2 to 3 s each on 4 vCPUs (AMD EPYC, Intel Xeon).", "r²SCAN force constants in VASP, 2 runs (216 atoms): 798 to 988 s each on 32 vCPUs (AMD EPYC).", "the T-matrix, and the Boltzmann equation in phono3py, 3 runs: 313 to 408 s each on 16 vCPUs (AMD EPYC, Intel Xeon).", "the scattering's phase shifts, for any resonances, 3 runs: 67 to 90 s each on 16 vCPUs (AMD EPYC, Intel Xeon).", "HSE06 relaxation in VASP (64 atoms): 191 s on 16 vCPUs (AMD EPYC).", "HSE06 force constants in VASP (64 atoms): 659 s on 16 vCPUs (AMD EPYC).", "PBEsol relaxation in VASP (64 atoms): 31 s on 16 vCPUs (AMD EPYC).", "PBEsol force constants in VASP (64 atoms): 166 s on 16 vCPUs (AMD EPYC)."]}